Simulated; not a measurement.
{"formula": "YSc3O6", "space_group": "Ia-3", "property": "self-trapping of a carrier as a small polaron", "of": {"carrier": "electron"}, "method": {"name": "r²SCAN supercell at one k-point, searched from several distortions in PBEsol, with the carrier's self-interaction avoided by taking its energy from an orbital of the distorted, neutral cell and its forces from a run with a twentieth of it, and corrected for the cell's size", "program": "VASP 6.6.1, with our DFT code for the permittivities, and pydefect 0.10.1 for the correction", "known_error": "In 34 cases in oxides and halides, of which only three were free holes, it agreed with measurement on whether a carrier traps itself."}, "notes": ["A starting distortion around a single atom was calculated for Sc, and for no other element.", "The remaining notes are on the crystal's structure and ground state.", "The gap in r²SCAN is typically 20 to 30% too narrow, by our tests."], "caution": "Some of these results are doubtful; see the notes after them.", "values": {"trapping_energy_eV": 0.0}, "structure": {"cell": {"a": 10.032}, "sites": [["Y", "8a", 0, 0, 0], ["Sc", "24d", 0.2804, 0, 0.25], ["O", "48e", 0.1022, 0.1484, 0.6318]], "relaxed_in": "r²SCAN", "starting_structure": "an ordered model of a disordered alloy, made by putting other elements into a structure from the Materials Project or the Crystallography Open Database and relaxing it with the learned potential PET-OMat"}, "ground_state": {"method": "r²SCAN", "program": "our DFT code", "energy_above_hull_meV_per_atom": 33, "magnetic_order": "none"}, "notes_on_the_results": {"notes": ["The supercell has 80 atoms, and its images lie 10.0 Å apart. In that cell, at one mean-value k-point, away from Γ, VASP relaxed two starting distortions with PBEsol, in which none bound the electron, and then the likeliest of them with r²SCAN. In r²SCAN, at that k-point, the undistorted cell's lowest empty orbital is 93% on Sc, counting only what lies within spheres about the atoms, which would miss much of it if it is s-like.", "No self-trapped electron was found. Held on a single Sc (one with 6 O neighbours), it costs 0.06 eV more than a free electron at the conduction-band bottom, and is on the verge of spreading out. So the trapping energy is given as 0, though that cost is within this method's error. A large polaron, wider than the cell, isn't ruled out."]}, "run_times": {"this_property": ["Our DFT code, r²SCAN single point (40 atoms, 3×3×3 k-mesh): 6 s on 16 vCPUs (AMD EPYC).", "Our DFT code, r²SCAN DFPT Γ-point phonons, permittivity and Born charges with their ground state (40 atoms, 3×3×3 k-mesh, further k-points of its own for the field's response): 1.7 min on 16 vCPUs (AMD EPYC).", "pydefect, finite-size charge corrections, 3 runs: 4 to 7 s each on 4 vCPUs (AMD EPYC), summing to 17 s."]}}